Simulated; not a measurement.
{"material": "amorphous SiO₂/largely crystalline HfO₂ with an oxide layer of 75% Zr and 25% Nb", "family": "dipole layers between amorphous silica and largely crystalline hafnia", "design": {"dopant": "Nb", "codopant": "Zr", "share": 75}, "added_cations_1e14_per_cm2": {"Nb": 1.81, "Zr": 5.44}, "method": "Learned potentials made this structure. NEP89 quenched the two films, and PET-MAD relaxed them, and then, with every mass set to 25 u, melted the middle of the stack at 5000 K, held it at 3200 K for 4.5 ps, cooled it to 1400 K in 9 ps and then to 100 K, and relaxed it. r²SCAN at 500 eV (PAW, Γ point, dipole correction) then relaxed it for up to 12 steps, towards 0.12 eV/Å. Atoms tagged 0 stayed where the potentials put them, and those tagged 2 moved as one body. The undoped stacks' and crystalline oxides' values were calculated beforehand in the DFT code, with the same PAW files. A threshold shift is the vacuum step of a blank, which is the same stack with a layer of HfO₂, less this stack's.", "check_against_measurements": "This method missed its check: for six elements, differences between mean shifts were 0.32 V off, where 0.25 was allowed and predicting no change gives 0.44. That supports a large change's direction, and not its size. The other quantities are unchecked. No measured shift was compared for Nb. No measured shift was compared for Zr.", "limits": "There is no silicon channel, gate metal or fixed charge, and the layer was put at the interface by hand. The potentials have no explicit long-range electrostatics. PET-MAD's energies favour large dipoles more than r²SCAN's do, so it probably exaggerates differences between layers. The slab's free faces can set its gap. The melt's height is fixed by an assumed volume for each oxide, which the added thickness mostly repeats.", "note": "This is one small glass. Its step scatters from glass to glass by 0.6 to 1.2 V, depending on the layer, so only the mean of many is a prediction. A state's shares are as the DFT code divides it among the atoms, and another division would give other shares.", "zero_of_the_shifts": "The blank only adds HfO₂ to HfO₂, which should shift nothing, yet its vacuum step lies 0.26 ± 0.05 V from that of the stack with no layer, for an unknown cause. So the zero of these shifts is unsure by about that much, and those from the blank were mostly more negative than the measured ones. This layer's mean shift is negative from the blank and positive from the stack with no layer, so the calculation doesn't show which way it moves a threshold.", "threshold_shift_of_all_cells_V": {"mean": -0.087, "standard_error": 0.065, "cells": 128, "mean_from_the_stack_with_no_layer": 0.178}, "r2SCAN": {"vacuum_step_hafnia_less_silica_eV": -1.329, "slab_gap_eV": 4.027, "highest_filled_state_shares": {"Si": 0.0, "O": 0.95, "Hf": 0.03, "Zr": 0.02, "Nb": 0.0}, "lowest_empty_state_shares": {"Si": 0.01, "O": 0.33, "Hf": 0.03, "Zr": 0.14, "Nb": 0.48}, "threshold_shift_V": -0.763, "largest_force_left_eV_per_angstrom": 0.055, "dopants": {"Nb": {"effective_coordination_number": 4.34, "oxygen_bond_angstrom": 1.914, "share_of_its_oxygens_on_Si": 0.3, "share_of_its_oxygens_on_Hf": 0.4}, "Zr": {"effective_coordination_number": 5.3, "oxygen_bond_angstrom": 2.074, "share_of_its_oxygens_on_Si": 0.36, "share_of_its_oxygens_on_Hf": 0.54}}, "Si_O_Si_bridges": 42, "oxygens_on_one_Si": 12, "O_O_bonds": 0}, "structure_from_the_learned_potentials": {"cell_angstrom": [10.5, 10.5, 29.0], "elements": "Si O Si Si Si O O O O Si O O Si O O O O O Si O O Si O O Si Si O Si O Si O O O O Si O O Si O Si O O O Si Si O Si Si Si O Si O O O Si O O O O O O O O Si O O O O O Si O O O Hf Hf Hf Hf Hf Hf O Hf O Hf O O O O O Hf Hf O O O O Hf O O O Hf O O O O O Hf O O O O Hf Hf Hf Hf O O O O O O O O Hf O Hf O O O Hf O O O O Hf O O O O Hf O Hf O O Hf O Zr O Zr O O O O Nb Zr Zr O O O O O Nb O O O Zr O O O O Zr", "tags": "1111011000111011111000110010011000100100011110010011110001100100001101111212212111112121222112222111121212112122121122111121122111221122222212221111111111111111111111111", "positions_angstrom": [[9.71, 8.335, 11.487], [9.587, 9.921, 11.47], [6.779, 7.573, 11.838], [2.724, 7.926, 9.234], [8.864, 7.868, 6.202], [10.084, 1.923, 11.668], [2.342, 7.548, 10.775], [5.533, 2.681, 6.539], [7.373, 4.471, 5.899], [2.384, 2.802, 8.754], [2.944, 9.326, 12.676], [9.332, 3.951, 10.178], [5.587, 4.647, 11.485], [10.433, 10.126, 8.43], [5.436, 0.67, 10.353], [8.717, 1.174, 9.622], [9.581, 7.752, 9.982], [3.188, 1.601, 9.51], [8.139, 7.404, 9.265], [9.747, 3.645, 5.25], [7.304, 3.575, 8.343], [9.928, 2.061, 5.63], [10.44, 8.781, 17.656], [3.455, 9.412, 9.324], [4.35, 5.27, 8.659], [6.373, 3.944, 7.049], [2.66, 6.934, 13.566], [0.784, 9.171, 7.418], [3.167, 4.187, 8.54], [0.028, 4.373, 13.863], [8.889, 4.753, 13.978], [6.188, 0.344, 5.52], [8.029, 0.079, 7.366], [1.421, 7.861, 8.103], [0.077, 3.303, 10.979], [2.064, 2.247, 7.291], [4.922, 0.519, 7.873], [6.09, 1.622, 11.517], [10.311, 8.581, 6.281], [8.949, 4.845, 6.032], [3.718, 6.763, 8.738], [8.437, 7.67, 12.346], [8.708, 9.112, 19.644], [8.534, 4.482, 8.894], [4.225, 0.369, 9.306], [1.906, 10.106, 6.734], [2.13, 1.106, 6.158], [8.963, 0.868, 11.192], [5.07, 1.144, 6.373], [5.334, 5.141, 7.39], [0.552, 8.98, 16.126], [6.41, 5.986, 11.984], [7.536, 0.986, 11.91], [7.849, 5.84, 9.388], [7.746, 10.481, 5.76], [3.649, 1.097, 5.574], [9.071, 6.394, 5.526], [5.142, 5.025, 10.002], [6.393, 3.212, 11.286], [9.815, 1.931, 7.259], [0.899, 1.515, 5.159], [5.816, 8.632, 12.546], [9.45, 4.824, 7.589], [9.256, 0.728, 8.198], [8.181, 7.773, 7.686], [7.981, 8.925, 5.32], [4.368, 4.283, 12.448], [7.179, 7.214, 14.525], [8.751, 1.072, 5.043], [2.173, 7.941, 12.369], [6.998, 8.036, 10.251], [1.197, 3.119, 9.832], [9.821, 3.468, 17.433], [6.992, 9.088, 23.528], [3.452, 5.339, 19.496], [8.742, 6.504, 22.429], [5.24, 1.252, 22.427], [3.143, 1.974, 19.024], [5.24, 6.502, 22.43], [1.932, 3.702, 19.63], [7.11, 5.18, 19.864], [2.178, 2.024, 17.256], [5.668, 3.158, 17.093], [3.344, 1.104, 14.559], [1.739, 10.383, 23.898], [8.687, 1.076, 20.348], [10.495, 5.095, 21.95], [1.727, 1.061, 20.292], [10.491, 9.091, 23.529], [1.74, 6.502, 22.434], [10.487, 10.345, 21.945], [6.863, 3.528, 18.758], [0.064, 3.098, 14.878], [3.489, 10.34, 21.943], [10.491, 3.838, 23.531], [6.992, 2.365, 22.139], [1.738, 2.689, 23.954], [3.503, 7.464, 19.086], [8.78, 7.518, 18.413], [6.674, 4.898, 16.346], [8.968, 3.809, 20.017], [8.742, 7.94, 23.956], [9.306, 0.555, 15.787], [5.24, 10.381, 23.9], [6.83, 10.239, 19.905], [10.492, 7.621, 22.139], [3.19, 10.314, 18.417], [4.274, 3.7, 18.583], [8.739, 10.381, 23.904], [3.626, 9.291, 20.029], [8.742, 1.253, 22.428], [3.491, 9.088, 23.527], [0.014, 10.282, 19.808], [1.74, 7.942, 23.957], [1.453, 8.872, 19.882], [1.752, 7.853, 16.234], [6.993, 10.338, 21.943], [3.49, 7.614, 22.142], [5.547, 8.809, 19.918], [7.55, 8.749, 16.927], [1.694, 6.191, 20.302], [3.384, 0.244, 16.379], [10.49, 2.373, 22.136], [0.363, 1.809, 16.475], [2.526, 5.733, 17.509], [6.992, 7.615, 22.14], [8.738, 5.131, 23.9], [0.225, 4.759, 19.857], [10.217, 1.08, 18.279], [10.409, 6.224, 18.468], [5.241, 2.689, 23.953], [3.487, 5.088, 21.947], [8.54, 2.32, 18.694], [1.299, 10.413, 16.029], [6.988, 5.089, 21.945], [3.49, 2.366, 22.14], [5.239, 5.13, 23.903], [3.489, 3.837, 23.53], [8.742, 2.689, 23.956], [1.738, 1.254, 22.425], [5.087, 0.97, 20.25], [5.241, 7.94, 23.954], [6.991, 3.837, 23.528], [1.74, 5.132, 23.91], [9.15, 6.958, 14.37], [7.251, 0.669, 18.174], [1.59, 7.41, 18.35], [4.469, 6.49, 15.74], [0.478, 7.906, 12.4], [5.253, 5.829, 20.313], [0.526, 5.761, 14.558], [7.6, 0.111, 16.279], [3.94, 2.964, 13.91], [8.541, 4.24, 15.982], [8.691, 6.415, 20.293], [5.056, 1.415, 12.749], [8.811, 6.304, 16.329], [7.02, 6.549, 18.329], [0.517, 4.166, 12.315], [2.709, 6.121, 15.372], [10.026, 8.607, 14.978], [5.294, 3.196, 15.141], [4.727, 1.439, 17.286], [4.654, 9.959, 13.605], [4.328, 9.289, 15.463], [6.525, 0.103, 14.856], [7.599, 2.434, 16.529], [2.727, 4.348, 14.886], [6.424, 6.921, 16.267]]}, "structure_after_r2SCAN": {"cell_angstrom": [10.5, 10.5, 29.0], "elements": "Si O Si Si Si O O O O Si O O Si O O O O O Si O O Si O O Si Si O Si O Si O O O O Si O O Si O Si O O O Si Si O Si Si Si O Si O O O Si O O O O O O O O Si O O O O O Si O O O Hf Hf Hf Hf Hf Hf O Hf O Hf O O O O O Hf Hf O O O O Hf O O O Hf O O O O O Hf O O O O Hf Hf Hf Hf O O O O O O O O Hf O Hf O O O Hf O O O O Hf O O O O Hf O Hf O O Hf O Zr O Zr O O O O Nb Zr Zr O O O O O Nb O O O Zr O O O O Zr", "tags": "1111011000111011111000110010011000100100011110010011110001100100001101111212212111112121222112222111121212112122121122111121122111221122222212221111111111111111111111111", "positions_angstrom": [[9.579, 8.34, 11.48], [9.533, 9.926, 11.532], [6.616, 7.539, 11.757], [2.702, 7.909, 9.229], [8.864, 7.868, 6.202], [10.053, 1.918, 11.664], [2.25, 7.475, 10.727], [5.533, 2.681, 6.539], [7.373, 4.471, 5.899], [2.384, 2.802, 8.754], [2.719, 9.246, 12.614], [9.314, 3.925, 10.154], [5.5, 4.598, 11.466], [10.433, 10.126, 8.43], [5.45, 0.629, 10.315], [8.704, 1.149, 9.628], [9.473, 7.822, 9.961], [3.19, 1.596, 9.513], [8.062, 7.402, 9.246], [9.747, 3.645, 5.25], [7.304, 3.575, 8.343], [9.928, 2.061, 5.63], [10.109, 8.692, 17.483], [3.43, 9.4, 9.336], [4.35, 5.27, 8.659], [6.373, 3.944, 7.049], [2.459, 6.81, 13.483], [0.784, 9.171, 7.418], [3.167, 4.187, 8.54], [-0.149, 4.317, 13.787], [8.701, 4.691, 13.798], [6.188, 0.344, 5.52], [8.029, 0.079, 7.366], [1.421, 7.861, 8.103], [0.051, 3.284, 10.953], [2.064, 2.247, 7.291], [4.922, 0.519, 7.873], [6.031, 1.582, 11.512], [10.311, 8.581, 6.281], [8.949, 4.845, 6.032], [3.718, 6.763, 8.738], [8.261, 7.689, 12.276], [8.338, 8.979, 19.444], [8.526, 4.485, 8.884], [4.214, 0.349, 9.296], [1.906, 10.106, 6.734], [2.13, 1.106, 6.158], [8.918, 0.866, 11.209], [5.07, 1.144, 6.373], [5.334, 5.141, 7.39], [0.253, 8.887, 15.963], [6.296, 5.949, 11.957], [7.489, 0.988, 11.926], [7.85, 5.832, 9.399], [7.746, 10.481, 5.76], [3.649, 1.097, 5.574], [9.071, 6.394, 5.526], [5.176, 4.969, 9.954], [6.33, 3.178, 11.331], [9.815, 1.931, 7.259], [0.899, 1.515, 5.159], [5.61, 8.588, 12.41], [9.45, 4.824, 7.589], [9.256, 0.728, 8.198], [8.181, 7.773, 7.686], [7.981, 8.925, 5.32], [4.2, 4.23, 12.317], [6.893, 7.094, 14.351], [8.751, 1.072, 5.043], [2.005, 7.837, 12.312], [6.851, 7.989, 10.168], [1.189, 3.093, 9.829], [9.474, 3.365, 17.275], [6.609, 8.925, 23.312], [3.08, 5.203, 19.315], [8.359, 6.341, 22.213], [4.857, 1.089, 22.21], [2.807, 1.842, 18.842], [4.857, 6.338, 22.214], [1.566, 3.569, 19.434], [6.738, 5.042, 19.653], [1.845, 1.897, 17.088], [5.318, 3.041, 16.902], [3.101, 0.989, 14.385], [1.356, 10.22, 23.681], [8.311, 0.934, 20.14], [10.112, 4.932, 21.734], [1.354, 0.915, 20.073], [10.108, 8.927, 23.312], [1.357, 6.339, 22.217], [10.104, 10.181, 21.728], [6.476, 3.373, 18.594], [-0.212, 3.013, 14.75], [3.106, 10.176, 21.726], [10.108, 3.675, 23.314], [6.609, 2.202, 21.922], [1.355, 2.526, 23.738], [3.129, 7.311, 18.888], [8.42, 7.387, 18.218], [6.386, 4.762, 16.157], [8.591, 3.683, 19.825], [8.359, 7.776, 23.74], [9.0, 0.467, 15.58], [4.857, 10.217, 23.683], [6.464, 10.081, 19.687], [10.109, 7.458, 21.922], [2.84, 10.162, 18.213], [3.904, 3.595, 18.366], [8.356, 10.218, 23.687], [3.262, 9.146, 19.826], [8.359, 1.09, 22.212], [3.108, 8.925, 23.311], [-0.352, 10.143, 19.594], [1.358, 7.779, 23.741], [1.091, 8.733, 19.705], [1.472, 7.787, 16.087], [6.61, 10.175, 21.727], [3.107, 7.451, 21.925], [5.181, 8.66, 19.704], [7.226, 8.63, 16.742], [1.307, 6.051, 20.095], [3.068, 0.109, 16.197], [10.107, 2.209, 21.92], [0.043, 1.696, 16.314], [2.12, 5.589, 17.303], [6.609, 7.452, 21.923], [8.355, 4.967, 23.684], [-0.149, 4.62, 19.637], [9.842, 0.96, 18.085], [10.048, 6.109, 18.268], [4.858, 2.525, 23.737], [3.104, 4.924, 21.731], [8.17, 2.198, 18.51], [0.982, 10.324, 15.839], [6.605, 4.926, 21.729], [3.107, 2.202, 21.923], [4.856, 4.967, 23.686], [3.106, 3.674, 23.314], [8.359, 2.526, 23.74], [1.355, 1.091, 22.209], [4.698, 0.818, 20.034], [4.858, 7.776, 23.737], [6.608, 3.673, 23.312], [1.358, 4.968, 23.693], [8.863, 6.848, 14.247], [6.886, 0.538, 17.979], [1.218, 7.29, 18.177], [4.165, 6.333, 15.678], [0.325, 7.798, 12.338], [4.882, 5.682, 20.107], [0.289, 5.692, 14.542], [7.312, 0.007, 16.098], [3.659, 2.864, 13.71], [8.234, 4.112, 15.792], [8.324, 6.27, 20.082], [4.898, 1.351, 12.645], [8.489, 6.184, 16.171], [6.667, 6.408, 18.124], [0.464, 4.165, 12.278], [2.395, 5.972, 15.283], [9.719, 8.513, 14.823], [5.004, 3.078, 14.947], [4.381, 1.325, 17.106], [4.436, 9.893, 13.484], [4.103, 9.186, 15.33], [6.261, 0.018, 14.668], [7.271, 2.307, 16.365], [2.435, 4.211, 14.711], [6.097, 6.808, 16.078]]}, "run_times": ["melt and quench of 2 cells with the learned potential PET-MAD, 64 runs (169 atoms): 2,537 to 5,374 s each on 4 vCPUs (AMD EPYC, Intel Xeon).", "r²SCAN relaxation, 128 runs (169 atoms): 93 to 1,081 s each on 16 vCPUs (AMD EPYC, Intel Xeon).", "HSE06 single point, 4 runs (169 atoms): 486 to 819 s each on 16 vCPUs (AMD EPYC, Intel Xeon)."]}